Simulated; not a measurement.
{"material": "amorphous Ti₅₃Ta₃₆Al₁₁ oxide", "nominal_atomic_percent": {"Al": 3.52, "O": 68.0, "Ta": 11.52, "Ti": 16.96}, "how_its_cells_were_made": "The learned potential PET-MAD-S 1.6 cooled 6 melts of about 100 atoms (starting temperature 3700 to 4200 K) at 82 to 93 K/ps, with its pressure corrected to DFT's, to 45% of their starting temperature, and then to 300 K in a few ps. VASP, in r²SCAN+rVV10 without spin, then relaxed each glass's atoms and volume at 0 K. Springs kept the hot anions from pairing. So fast a quench leaves more disorder than a real glass has, and the composition may really crystallise or unmix.", "cell": "Number 1 of 6. One cell's values scatter about the glass's.", "atoms_in_the_cell": {"Al": 4, "O": 70, "Ta": 12, "Ti": 17}, "structure": {"method": "A learned potential's quench, last relaxed in r²SCAN+rVV10 by our DFT code.", "cubic_cell_side_angstrom": 11.091, "positions_angstrom": {"Al": [[10.0, 0.94, 10.5], [2.34, 5.43, 3.23], [4.01, 8.85, 5.86], [2.01, 0.63, 0.19]], "O": [[6.0, 0.28, 3.53], [10.62, 2.59, 0.19], [7.7, 3.74, 7.87], [3.25, 4.33, 7.23], [5.16, 5.87, 0.12], [3.57, 10.88, 0.48], [8.29, 4.51, 5.35], [1.63, 4.32, 1.97], [4.56, 3.46, 1.26], [4.2, 1.6, 8.01], [3.89, 7.13, 5.74], [1.18, 2.65, 4.94], [8.7, 8.58, 2.58], [6.72, 10.28, 0.92], [1.24, 10.35, 1.32], [0.4, 10.07, 7.21], [7.17, 7.73, 4.99], [5.98, 7.84, 2.41], [8.55, 2.07, 10.23], [0.13, 4.93, 6.55], [4.5, 2.49, 3.73], [9.3, 6.31, 3.51], [1.65, 8.84, 9.94], [10.15, 3.85, 9.03], [10.95, 7.72, 5.66], [9.28, 6.07, 7.69], [6.27, 2.44, 5.92], [2.8, 4.39, 10.14], [5.18, 3.66, 9.23], [9.59, 10.84, 9.15], [4.03, 5.65, 2.66], [0.66, 0.36, 10.13], [8.54, 8.58, 10.7], [4.86, 8.55, 0.04], [1.03, 6.56, 3.38], [2.52, 0.5, 3.36], [2.92, 1.95, 10.36], [6.84, 1.23, 8.23], [8.77, 1.25, 4.36], [6.99, 6.58, 9.27], [10.25, 3.55, 3.71], [5.51, 9.32, 6.69], [11.04, 7.83, 1.26], [10.87, 1.36, 2.76], [9.52, 11.01, 0.8], [0.3, 9.25, 3.66], [5.63, 5.35, 7.26], [4.23, 0.41, 5.83], [2.96, 9.13, 7.28], [1.64, 6.75, 7.96], [5.82, 1.3, 10.76], [5.15, 10.36, 9.0], [2.77, 7.68, 1.43], [2.61, 4.84, 4.88], [7.0, 11.08, 6.06], [7.31, 4.17, 10.56], [1.72, 2.01, 1.32], [7.07, 5.48, 2.77], [9.4, 5.93, 10.41], [0.25, 0.27, 4.94], [9.54, 4.26, 1.55], [7.99, 8.55, 7.82], [3.95, 9.47, 4.24], [1.54, 2.65, 7.79], [10.49, 8.06, 8.67], [7.12, 3.06, 3.26], [4.16, 6.9, 8.91], [5.45, 4.78, 4.82], [9.1, 9.72, 5.46], [9.99, 2.52, 6.5]], "Ta": [[5.2, 10.45, 10.88], [9.19, 4.05, 10.72], [6.73, 2.42, 9.65], [5.43, 0.27, 7.34], [5.34, 3.87, 3.01], [0.1, 3.05, 1.98], [3.12, 2.97, 8.71], [8.73, 7.36, 9.32], [5.45, 5.61, 9.3], [7.42, 9.16, 6.21], [4.63, 7.16, 1.34], [11.01, 6.75, 7.2]], "Ti": [[2.9, 3.4, 0.58], [10.43, 1.94, 4.86], [0.01, 10.02, 8.95], [8.41, 9.69, 1.08], [4.21, 0.15, 4.06], [7.53, 7.27, 3.26], [4.13, 5.44, 5.94], [0.92, 11.01, 3.11], [10.73, 7.54, 3.07], [1.59, 3.74, 6.21], [2.75, 8.02, 8.6], [9.48, 4.04, 7.4], [10.84, 9.69, 5.54], [7.02, 1.39, 4.52], [8.58, 4.53, 3.47], [6.74, 4.12, 6.27], [1.44, 8.64, 0.7]]}}, "density": {"method": "The volume that VASP's r²SCAN+rVV10 gave after the learned potential's quench.", "known_error": "It was 4% from the measured density (root mean square) in 45 oxide glasses and dense films.", "g_per_cm3": 5.13}, "thermal_conductivity": {"method": "Calculated by the harmonic theory of Allen and Feldman, in r²SCAN+rVV10 without spin, by our plane-wave PAW DFT code. That relaxed the cell's atoms again at its volume, to 0.003 eV/Å, and found its force constants by perturbation theory, at 500 eV and Γ. They were interpolated to 4×4×4 wavevectors, with the long-ranged forces of the Born charges. A mode's diffusivity sums its couplings to the others by the heat flux, and we gave that sum's delta function a Gaussian's standard deviation of 1.1 meV, which is four spacings of the lower half of the modes. The modes have Bose–Einstein statistics, and the structure is frozen at every temperature. Anharmonicity, the long free paths of sound waves, any electrons' heat and a film's interfaces are left out.", "known_error": "It usually reads low, and it failed its check on films. For about 55 bulk oxide glasses at room temperature, it gave a median 0.8 of the measured value, and 0.65 to 1.1 for eight in ten. About a quarter of those were measured as diffusivities, which we multiplied by our own heat capacities. For 19 oxide and nitride films the median was 0.8 too, but that range was 0.5 to 1.6, and it predicted the changes between one laboratory's films no better than assuming none. In–Zn and In–Ga–Zn oxides read 0.45 to 0.75, and no oxide of Hf or Zr could be checked. Other temperatures are nearly unchecked, and the cold values can be much lower still, as Si₃N₄'s was at 100 K.", "cautions": ["Some of these results are doubtful; see the notes after them."], "at_300_k_w_per_m_k": 0.788, "along_x_y_and_z_at_300_k_w_per_m_k": [0.783, 0.82, 0.76], "by_temperature_w_per_m_k": {"100 K": 0.388, "150 K": 0.535, "200 K": 0.644, "250 K": 0.726, "300 K": 0.788, "400 K": 0.871, "500 K": 0.92, "600 K": 0.951}, "notes_on_the_results": {"cautions": ["In this cell, some interpolated modes away from Γ are imaginary, and are left out."]}}, "dielectric_response": {"method": "Perturbation theory in r²SCAN+rVV10 by our DFT code, on a shifted 2×2×2 mesh, with the ions' part from the harmonic modes at Γ. One soft mode can dominate that part in a cell.", "known_error": "These weren't themselves checked against measurements. In 356 oxide cells both constants were a median 2% above those of a method in VASP, whose static constant erred by about 25% against measured oxides. That one was 1.6 to 1.8 times too high for five of nine films with much La or Zr, and only 0.4 to 0.6 of the four highest measured constants, those of Nb₂O₅, SrTa₂O₆, LaLuO₃ and a bismuth borate.", "electronic_dielectric_constant": 4.25, "static_dielectric_constant": 16.1, "mean_born_charges_e": {"Al": 3.38, "O": -2.39, "Ta": 6.04, "Ti": 4.78}}, "run_times": ["r²SCAN+rVV10 relaxation, perturbation theory with a field and Allen–Feldman sums in our DFT code (103 atoms): 612 s on 16 vCPUs (AMD EPYC)."]}